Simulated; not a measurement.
{"material": "BiClTe on WSi₂N₄", "family": "stacked monolayers of unlike semiconductors", "design": {"first": "WSi2N4", "second": "BiClTe"}, "what": "The band offsets of one monolayer on another. The barrier for an electron is the second sheet's conduction edge less the first's, and for a hole the first's valence edge less the second's. Where a sheet's two faces are of different elements, the one named last faces the other sheet. A polar sheet's free structure may be given either way up. No sheet's stability was tested. Structures are Cartesian, in Å.", "method": "The programs are VASP 6.6.1 (our patched build r9) and our DFT code, both without spin polarisation. Each free sheet is relaxed in r²SCAN+rVV10 in VASP, within its structure type, after a rough relaxation in PBEsol. Its band edges against the vacuum are from HSE06 in VASP, plus a shift by spin–orbit coupling. Its r²SCAN edges, which are given for comparison, are also VASP's, without the coupling. For WSi₂N₄, the spin–orbit shift is from r²SCAN in VASP. For BiClTe, the spin–orbit shift is the difference between HSE06's bands with and without the coupling, in our DFT code. That sheet's bands are then interpolated onto a finer k-mesh, with the help of r²SCAN's bands with the coupling, also from our DFT code. The rise in the vacuum level across BiClTe is from HSE06 in VASP, plus what the coupling adds to it in our DFT code's HSE06. A slightly strained common cell gives the spacing, the binding and the dipole that joining makes, which is added to the offsets. The stack is relaxed in r²SCAN+rVV10 in VASP, with no dipole correction. Its binding and dipole are from single points in r²SCAN+rVV10 in our DFT code, with a dipole correction and without spin–orbit coupling. The common cell stands for a twisted or incommensurate stack, on which the spacing and binding depend. The sheets' mixing of states and screening of each other are left out, as are excitons, and an alloy is one ordered cell. The check against measurements used only VASP, with spin–orbit shifts from r²SCAN, so the steps in our DFT code are untested against measurement.", "check_against_measurements": {"summary": "No barrier for electrons was scored against a measurement in this family. Five between dichalcogenides of Mo, W or Pt were missed by 0.07 eV on average (Baranowski 2017, Li 2021, Catanzaro 2023, Zhao 2024, Zhang 2025). The one that was found for another sheet, from MoS₂ into BN, is converted from two measurements for holes that disagree (Xing 2020, Huberich 2026), and the calculation is 1.3 eV under their mean. The barrier for holes failed its check, mostly through doubtful measurements that it missed by up to 2.8 eV, as from WSe₂ into SnS₂ (Zribi 2019). It was 0.4 to 0.5 eV too small into BN from three dichalcogenides (Ulstrup 2019, Sushko 2020, Magorrian 2022), and 0.4 too large from MoSe₂ into PbI₂ (Xiao 2020). From WS₂ into GaS it is 0.97 eV, against 0.58 for stoichiometric GaS and 0.92 for a sulphur-poor film (Lu 2021). The least change below is a guess from those misses. No binding energy was checked.", "properties": {"barrier for electrons": {"bar": "unchecked", "least_change_taken_as_resolved": "0.6 eV"}}, "failed": {"barrier for holes": "an error in a change of 1.12 eV, against a bar of 0.35 and 1.07 for predicting no change, mostly through three doubtful measurements among nine"}}, "caution": "Some of these results are doubtful; see the notes after them.", "first": {"name": "WSi2N4", "formula": "WSi2N4", "structure_type": "seven planes, like MoSi₂N₄", "edges_against_the_facing_vacuum_eV": {"r2SCAN": {"valence": -5.199, "conduction": -2.913}, "HSE06": {"valence": -5.583, "conduction": -2.824}, "HSE06_with_spin_orbit_shift": {"valence": -5.598, "conduction": -2.868}}, "edges_in_this_cell's_zone": ["Γ", "K"], "gap_eV": 2.73, "least_direct_gap_eV": 2.76, "vacuum_rise_from_far_to_facing_side_eV": 0.0, "before_relaxing": {"symbols": ["N", "Si", "N", "W", "N", "Si", "N"], "cell": [[2.9484, 0.0, 0.0], [-1.4742, 2.553389, 0.0], [0.0, 0.0, 21.318539]], "positions": [[1.4742, 0.85113, 7.0], [0.0, 1.70226, 7.643982], [0.0, 1.70226, 9.463982], [0.0, 0.0, 10.659269], [0.0, 1.70226, 11.854557], [0.0, 1.70226, 13.674557], [1.4742, 0.85113, 14.318539]]}, "relaxed": {"symbols": ["N", "Si", "N", "W", "N", "Si", "N"], "cell": [[2.895136, 0.0, 0.0], [-1.447568, 2.507261, 0.0], [0.0, 0.0, 20.969224]], "positions": [[1.447568, 0.835754, 7.0], [0.0, 1.671507, 7.492922], [0.0, 1.671507, 9.227917], [0.0, -0.0, 10.484612], [0.0, 1.671507, 11.741307], [0.0, 1.671507, 13.476302], [1.447568, 0.835754, 13.969224]]}}, "second": {"name": "BiClTe", "formula": "BiTeCl", "structure_type": "octahedra, like CdI₂", "edges_against_the_facing_vacuum_eV": {"r2SCAN": {"valence": -6.131, "conduction": -3.958}, "HSE06": {"valence": -6.347, "conduction": -3.876}, "HSE06_with_spin_orbit_shift": {"valence": -5.883, "conduction": -4.546}}, "edges_in_this_cell's_zone": ["Γ", "Γ"], "gap_eV": 1.337, "least_direct_gap_eV": 1.337, "vacuum_rise_from_far_to_facing_side_eV": -1.3, "before_relaxing": {"symbols": ["Cl", "Bi", "Te"], "cell": [[3.7752, 0.0, 0.0], [-1.8876, 3.269419, 0.0], [0.0, 0.0, 17.550974]], "positions": [[0.0, 2.179613, 7.0], [0.0, 0.0, 8.489593], [1.8876, 1.089806, 10.550974]]}, "relaxed": {"symbols": ["Cl", "Bi", "Te"], "cell": [[4.247868, 0.0, 0.0], [-2.123934, 3.678762, 0.0], [0.0, 0.0, 17.38931]], "positions": [[-0.0, 2.452508, 7.0], [-0.0, 0.0, 8.623537], [2.123934, 1.226254, 10.38931]]}}, "alignment": "type II, with electrons in BiClTe and holes in WSi₂N₄, 1.18 eV apart", "barriers_from_first_into_second_eV": {"electron": -1.548, "hole": 0.155}, "stack": {"principal_strains": [[-0.0109, -0.0109], [0.0112, 0.0112]], "spacing_A": 3.529, "rigid_binding_meV_per_A2": 13.96, "rise_of_second_sheet_by_the_dipole_eV": 0.13, "before_relaxing": {"symbols": ["N", "Si", "N", "W", "N", "Si", "N", "N", "Si", "N", "W", "N", "Si", "N", "N", "Si", "N", "W", "N", "Si", "N", "N", "Si", "N", "W", "N", "Si", "N", "N", "Si", "N", "W", "N", "Si", "N", "N", "Si", "N", "W", "N", "Si", "N", "N", "Si", "N", "W", "N", "Si", "N", "N", "Si", "N", "W", "N", "Si", "N", "N", "Si", "N", "W", "N", "Si", "N", "Cl", "Bi", "Te", "Cl", "Bi", "Te", "Cl", "Bi", "Te", "Cl", "Bi", "Te"], "cell": [[8.591096, 0.0, 0.0], [-4.295548, 7.440107, 0.0], [0.0, 0.0, 27.643534]], "positions": [[1.431849, 0.826679, 7.0], [-0.0, 1.653357, 7.492922], [-0.0, 1.653357, 9.227917], [0.0, 0.0, 10.484612], [-0.0, 1.653357, 11.741307], [-0.0, 1.653357, 13.476302], [1.431849, 0.826679, 13.969224], [-0.0, 3.306714, 7.0], [-1.431849, 4.133392, 7.492922], [-1.431849, 4.133392, 9.227917], [-1.431849, 2.480036, 10.484612], [-1.431849, 4.133392, 11.741307], [-1.431849, 4.133392, 13.476302], [-0.0, 3.306714, 13.969224], [-1.43185, 5.78675, 7.0], [-2.863699, 6.613428, 7.492922], [-2.863699, 6.613428, 9.227917], [-2.863699, 4.960071, 10.484612], [-2.863699, 6.613428, 11.741307], [-2.863699, 6.613428, 13.476302], [-1.43185, 5.78675, 13.969224], [4.295548, 0.826679, 7.0], [2.863699, 1.653357, 7.492922], [2.863699, 1.653357, 9.227917], [2.863699, 0.0, 10.484612], [2.863699, 1.653357, 11.741307], [2.863699, 1.653357, 13.476302], [4.295548, 0.826679, 13.969224], [2.863698, 3.306714, 7.0], [1.431849, 4.133392, 7.492922], [1.431849, 4.133392, 9.227917], [1.431849, 2.480036, 10.484612], [1.431849, 4.133392, 11.741307], [1.431849, 4.133392, 13.476302], [2.863698, 3.306714, 13.969224], [1.431849, 5.78675, 7.0], [-0.0, 6.613428, 7.492922], [-0.0, 6.613428, 9.227917], [-0.0, 4.960071, 10.484612], [-0.0, 6.613428, 11.741307], [-0.0, 6.613428, 13.476302], [1.431849, 5.78675, 13.969224], [7.159246, 0.826679, 7.0], [5.727397, 1.653357, 7.492922], [5.727397, 1.653357, 9.227917], [5.727397, 0.0, 10.484612], [5.727397, 1.653357, 11.741307], [5.727397, 1.653357, 13.476302], [7.159246, 0.826679, 13.969224], [5.727397, 3.306714, 7.0], [4.295548, 4.133392, 7.492922], [4.295548, 4.133392, 9.227917], [4.295548, 2.480036, 10.484612], [4.295548, 4.133392, 11.741307], [4.295548, 4.133392, 13.476302], [5.727397, 3.306714, 13.969224], [4.295548, 5.78675, 7.0], [2.863698, 6.613428, 7.492922], [2.863698, 6.613428, 9.227917], [2.863698, 4.960071, 10.484612], [2.863698, 6.613428, 11.741307], [2.863698, 6.613428, 13.476302], [4.295548, 5.78675, 13.969224], [0.31, 2.650036, 20.643534], [-1.837774, 3.890053, 19.019997], [6.753322, 1.410018, 17.254224], [4.605548, 2.650036, 20.643534], [2.457774, 3.890053, 19.019997], [2.457774, 1.410018, 17.254224], [-1.837774, 6.370089, 20.643534], [0.31, 0.17, 19.019997], [4.605548, 5.130071, 17.254224], [2.457774, 6.370089, 20.643534], [4.605548, 0.17, 19.019997], [0.31, 5.130071, 17.254224]]}, "relaxed": {"symbols": ["N", "Si", "N", "W", "N", "Si", "N", "N", "Si", "N", "W", "N", "Si", "N", "N", "Si", "N", "W", "N", "Si", "N", "N", "Si", "N", "W", "N", "Si", "N", "N", "Si", "N", "W", "N", "Si", "N", "N", "Si", "N", "W", "N", "Si", "N", "N", "Si", "N", "W", "N", "Si", "N", "N", "Si", "N", "W", "N", "Si", "N", "N", "Si", "N", "W", "N", "Si", "N", "Cl", "Bi", "Te", "Cl", "Bi", "Te", "Cl", "Bi", "Te", "Cl", "Bi", "Te"], "cell": [[8.591096, 0.0, 0.0], [-4.295548, 7.440107, 0.0], [0.0, 0.0, 27.879823]], "positions": [[1.431784, 0.826691, 7.000031], [-6e-05, 1.65339, 7.50304], [-2e-05, 1.653568, 9.236149], [8.2e-05, 9.9e-05, 10.500736], [0.000199, 1.653985, 11.765587], [3.7e-05, 1.653393, 13.495037], [1.429988, 0.825671, 14.000073], [-9.5e-05, 3.306745, 7.00027], [-1.43191, 4.133412, 7.503182], [-1.431865, 4.133433, 9.236471], [-1.432051, 2.480247, 10.501757], [-1.431893, 4.133433, 11.768875], [-1.43201, 4.133345, 13.500452], [-2.7e-05, 3.305489, 14.006073], [-1.431917, 5.786745, 7.000281], [-2.863768, 6.613446, 7.503038], [-2.863555, 6.613365, 9.236152], [5.727428, 4.959852, 10.501776], [-2.863104, 6.613367, 11.765625], [-2.8637, 6.613514, 13.495094], [-1.432944, 5.787409, 14.006145], [4.295467, 0.826683, 7.000019], [2.863636, 1.653379, 7.503127], [2.863688, 1.653391, 9.236441], [2.863843, 0.000199, 10.501827], [2.863876, 1.653524, 11.769072], [2.86366, 1.653381, 13.500891], [4.296212, 0.826361, 14.006795], [2.863614, 3.30672, 7.0], [1.431768, 4.133377, 7.503131], [1.43167, 4.133326, 9.236385], [1.432047, 2.48013, 10.501821], [1.431706, 4.133169, 11.768259], [1.431944, 4.133368, 13.499522], [2.863678, 3.307533, 14.006872], [1.431724, 5.786742, 7.000385], [-0.000101, 6.613462, 7.503126], [-0.000192, 6.613371, 9.236383], [-0.00016, 4.960026, 10.50228], [-0.000323, 6.613494, 11.768249], [-3.6e-05, 6.613616, 13.499533], [1.433641, 5.787843, 14.001269], [7.159141, 0.82671, 7.000239], [5.727291, 1.653367, 7.503181], [5.727195, 1.653468, 9.236396], [5.726974, 0.000141, 10.501345], [5.726794, 1.653742, 11.767539], [5.727073, 1.653435, 13.498406], [7.160177, 0.825178, 13.994284], [5.727325, 3.306723, 7.000367], [4.295453, 4.133399, 7.503177], [4.295508, 4.133229, 9.236404], [4.295292, 2.479947, 10.50202], [4.295526, 4.13277, 11.767598], [4.295413, 4.133152, 13.498492], [5.727206, 3.30662, 14.006764], [4.295481, 5.786736, 7.000204], [2.863629, 6.613435, 7.502983], [2.86351, 6.613362, 9.235952], [2.863579, 4.959702, 10.501357], [2.863248, 6.613218, 11.763437], [2.863567, 6.613393, 13.491934], [4.294643, 5.788397, 13.994466], [0.312329, 2.647473, 20.879577], [-1.838293, 3.889789, 19.277136], [6.751221, 1.414068, 17.532807], [4.604867, 2.649, 20.879823], [2.458411, 3.889424, 19.276147], [2.460686, 1.411502, 17.530855], [-1.838389, 6.372192, 20.879253], [0.310391, 0.170225, 19.27587], [4.608173, 5.125991, 17.532725], [2.459807, 6.370634, 20.879057], [4.605306, 0.170871, 19.276174], [0.308122, 5.128848, 17.529264]]}}, "notes_on_the_results": {"warnings": ["One barrier is too near zero for this method to settle the type of alignment.", "WSi₂N₄ isn't polar when free, but distorts in the stack. By our DFT code's single point on that sheet alone, the vacuum level then rises by 0.04 eV across it (3% of the smaller gap), from the first sheet's side to the second's. The dipole and the barriers leave that step out. It may be an artefact of relaxing a polar stack with no dipole correction."]}, "run_times": ["HSE06 bands of a free sheet in our DFT code, on 12×12 k-points (3 atoms): 20 s on 16 vCPUs (Intel Xeon).", "HSE06 bands of a free sheet with spin–orbit coupling in our DFT code, on 12×12 k-points (3 atoms): 348 s on 16 vCPUs (Intel Xeon).", "r²SCAN bands of a free sheet with spin–orbit coupling in our DFT code, on 24×24 k-points (3 atoms): 67 s on 16 vCPUs (AMD EPYC).", "single point in r²SCAN+rVV10, in our DFT code, 3 runs (12 to 75 atoms): 18 to 50 s each on 8 vCPUs (AMD EPYC)."]}